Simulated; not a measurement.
{"material": "Ni₂In₃ on GaN(0001)", "family": "contacts to nitride semiconductors", "design": {"semiconductor": "GaN", "face": "(0001)", "contact": "Ni2In3"}, "name": "Ni₂In₃ on GaN(0001)", "semiconductor": "GaN", "semiconductor_face": "(0001)", "contact": "Ni2In3", "contact_structure": "relaxed from COD 1538148", "contact_space_group": "P-3m1", "spin": "none, so any magnetic order is left out", "terminating_element": null, "segregated_element": null, "method": "Periodic cells of alternating semiconductor and contact, each with two interfaces and its own orientation of the contact, which takes the strain. The learned potential PET-MAD chose each cell's endings and arrangement. Our DFT code then relaxed all but the semiconductor's middle in r²SCAN (PAW, 480 eV). A barrier joins r²SCAN's Fermi level to the bulk's HSE06 band edges through the electrostatic potential in that middle, with spin–orbit coupling in the valence edge. It is the named face's, and the interface energy is the mean of that face's and the opposite one's. The interface energy is against the bulk semiconductor and the strained contact, whose strain energy is the learned potential's, at the chemical potentials given, which are in the middle of any range that is left free, and against the pure element for any added atoms. That with no reservoir has each cell at the potentials that favour it least, of those that the two crystals allow. A relaxation has settled once its forces are under 0.12 eV/Å and the next step promises under 0.03 eV, or once they are under 0.35 eV/Å and two steps have gained under 0.03 eV.", "check_against_measurements": {"summary": "This method failed its comparison with measurements on such contacts. Against published electron barriers of 13 contacts on GaN and AlN, it was 1.16 eV off (root mean square), though studies of n-type and p-type layers differ by more than that among themselves. Within one study, the difference between two contacts was 1.00 eV off, which is worse than the 0.42 eV of predicting none. AlGaN₂, BN, most compounds and interface energies are unchecked. That comparison came before the search was made to favour stoichiometric faces, and a rerun of most of its cases was still worse than predicting none. The calculated gaps of GaN and AlN are 3.15 and 5.61 eV, against a measured 3.43 (Liu et al., MRS Proceedings) and 6.02 (Physical Review B 82, 075208, 2010). So these values are this method's, and aren't known to be a real contact's.", "properties": {}}, "notes": ["on this polar face the barrier is rough, as the potential's slope in the semiconductor's middle is followed in a straight line to the face", "every interface is clean and at 0 K; the search lets the outer 3 to 4 Å of each crystal mix, which for a reactive metal can take up most or all of the contact, as that may be only 11 Å thick", "the search is short and can miss the lowest arrangement, and the barriers have no image lowering or band bending", "the k-mesh is shifted to leave out the zone's centre, so states at a band's very edge aren't sampled; a negative barrier means that the Fermi level lies in the band, and its size is rough", "VASP supplied the band edges' small steps from the k-mesh to the true extrema, and the spin–orbit shift", "in choosing the cells, any more or less N than a stoichiometric face has was priced at whichever end of the semiconductor's range of chemical potentials favours it least", "the search could add or remove outer atoms, so the element that meets the contact needn't be the one that usually ends this face"], "electron_barrier_eV": 0.81, "hole_barrier_eV": 2.34, "hse06_band_gap_eV": 3.15, "interface_energy_J_per_m2": 1.68, "interface_energy_with_no_reservoir_J_per_m2": 1.76, "values_are": "means over the cells", "cells_without_a_result": 0, "barrier_standard_error_eV": 0.19, "barrier_standard_error_is": "from the 0.27 eV by which such a contact's cells usually scatter", "chemical_potentials_against_the_elements_eV": {"Ga": -0.65, "N": -0.65, "Ni": -0.28, "In": -0.19}, "cells": [{"contact_face": "(10-10)", "contact_strains_percent": [4.5, -3.1], "area_angstrom2": 70.4, "formula": "Ga72In37N72Ni21", "electron_barrier_eV": 0.97, "hole_barrier_eV": 2.18, "interface_energy_J_per_m2": 1.64, "rough_electron_barrier_at_the_opposite_face_eV": 1.77, "k_mesh": [6, 2, 1], "largest_force_eV_per_angstrom": 0.068, "relaxation_settled": true, "thickest_mixed_layer_angstrom": 0.0, "contact_atoms": 58, "contact_atoms_over_3.6_angstrom_from_the_semiconductors": 43, "structure_from_the_learned_potential": {"lattice_angstrom": [[0.0, 5.523, 0.0], [-12.754, 0.0, 0.0], [5.316, -0.671, 39.109]], "species": ["In", "In", "In", "Ni", "Ni", "Ni", "In", "In", "In", "In", "In", "In", "Ni", "Ni", "In", "N", "N", "N", "N", "N", "N", "N", "N", "Ga", "Ga", "Ga", "Ga", "Ga", "Ga", "Ga", "Ga", "N", "N", "N", "N", "N", "N", "N", "N", "Ga", "Ga", "Ga", "Ga", "Ga", "Ga", "Ga", "Ga", "N", "N", "N", "N", "N", "N", "N", "N", "Ga", "Ga", "Ga", "Ga", "Ga", "Ga", "Ga", "Ga", "N", "N", "N", "N", "N", "N", "N", "N", "Ga", "Ga", "Ga", "Ga", "Ga", "Ga", "Ga", "Ga", "N", "N", "N", "N", "N", "N", "N", "N", "Ga", "Ga", "Ga", "Ga", "Ga", "Ga", "Ga", "Ga", "N", "N", "N", "N", "N", "N", "N", "N", "Ga", "Ga", "Ga", "Ga", "Ga", "Ga", "Ga", "Ga", "N", "N", "N", "N", "N", "N", "N", "N", "Ga", "Ga", "Ga", "Ga", "Ga", "Ga", "Ga", "Ga", "N", "N", "N", "N", "N", "N", "N", "N", "Ga", "Ga", "Ga", "Ga", "Ga", "Ga", "Ga", "Ga", "N", "N", "N", "N", "N", "N", "N", "N", "Ga", "Ga", "Ga", "Ga", "Ga", "Ga", "Ga", "Ga", "Ni", "In", "In", "In", "In", "In", "In", "Ni", "Ni", "Ni", "In", "In", "In", "Ni", "Ni", "Ni", "In", "In", "In", "In", "In", "In", "In", "In", "In", "Ni", "Ni", "Ni", "Ni", "Ni", "Ni", "In", "In", "In", "In", "In", "In", "In", "In", "In", "Ni", "Ni", "Ni"], "cartesian_positions_angstrom": [[-9.567, 4.087, -15.174], [-5.303, 4.01, -15.098], [-1.063, 3.99, -15.086], [-0.878, 1.386, -14.934], [-5.533, 1.412, -14.909], [-9.561, 1.517, -14.863], [-3.197, 1.713, -13.847], [-7.728, 2.666, -13.095], [-11.39, 2.698, -13.071], [-9.589, 0.109, -12.773], [-0.226, 0.085, -12.756], [-6.13, 0.065, -12.751], [-1.228, 2.819, -12.675], [-5.146, 2.844, -12.673], [-3.176, 4.525, -12.547], [-1.569, 2.782, -10.741], [-7.971, 2.759, -10.767], [-4.798, 2.784, -10.742], [-11.151, 2.761, -10.754], [-9.563, 0.004, -10.656], [-6.362, 0.009, -10.611], [-0.008, 0.009, -10.61], [-3.184, 5.468, -10.577], [-3.184, 1.836, -10.141], [-9.559, 1.878, -10.086], [-7.962, 4.577, -10.077], [-11.163, 4.58, -10.069], [-6.383, 1.869, -10.061], [-12.739, 1.868, -10.056], [-1.572, 4.58, -9.965], [-4.796, 4.581, -9.965], [-3.186, 1.845, -8.139], [-7.972, 4.597, -8.116], [-9.562, 1.848, -8.121], [-11.154, 4.598, -8.111], [-6.378, 1.849, -8.099], [-12.748, 1.848, -8.095], [-4.788, 4.596, -8.041], [-1.584, 4.595, -8.041], [-9.562, 0.005, -7.482], [-3.186, 0.014, -7.459], [-7.971, 2.765, -7.462], [-11.153, 2.764, -7.461], [-6.39, 0.006, -7.458], [-12.737, 0.005, -7.455], [-4.774, 2.746, -7.453], [-1.598, 2.746, -7.451], [-9.564, 0.002, -5.522], [-11.156, 2.762, -5.51], [-6.381, 0.002, -5.507], [-7.971, 2.763, -5.51], [-3.187, 0.004, -5.506], [-4.78, 2.756, -5.502], [0.007, 0.002, -5.505], [-1.595, 2.755, -5.501], [-11.154, 4.604, -4.87], [0.004, 1.842, -4.867], [-7.973, 4.604, -4.87], [-9.563, 1.84, -4.871], [-4.782, 4.603, -4.873], [-6.377, 1.841, -4.867], [-1.592, 4.603, -4.872], [-3.187, 1.839, -4.861], [-11.16, 4.602, -2.917], [0.0, 1.841, -2.917], [-7.971, 4.602, -2.917], [-9.565, 1.841, -2.917], [-4.783, 4.602, -2.917], [-6.377, 1.841, -2.917], [-1.594, 4.602, -2.917], [-3.188, 1.841, -2.917], [-9.565, 0.0, -2.277], [-11.16, 2.761, -2.277], [-6.377, 0.0, -2.277], [-7.971, 2.761, -2.277], [-3.188, 0.0, -2.277], [-4.783, 2.761, -2.277], [0.0, 0.0, -2.277], [-1.594, 2.761, -2.277], [-9.565, 0.0, -0.32], [-11.16, 2.761, -0.32], [-6.377, 0.0, -0.32], [-7.971, 2.761, -0.32], [-3.188, 0.0, -0.32], [-4.783, 2.761, -0.32], [0.0, 0.0, -0.32], [-1.594, 2.761, -0.32], [-11.16, 4.602, 0.32], [0.0, 1.841, 0.32], [-7.971, 4.602, 0.32], [-9.565, 1.841, 0.32], [-4.783, 4.602, 0.32], [-6.377, 1.841, 0.32], [-1.594, 4.602, 0.32], [-3.188, 1.841, 0.32], [-11.16, 4.602, 2.277], [0.0, 1.841, 2.277], [-7.971, 4.602, 2.277], [-9.565, 1.841, 2.277], [-4.783, 4.602, 2.277], [-6.377, 1.841, 2.277], [-1.594, 4.602, 2.277], [-3.188, 1.841, 2.277], [-9.565, 0.0, 2.917], [-11.16, 2.761, 2.917], [-6.377, 0.0, 2.917], [-7.971, 2.761, 2.917], [-3.188, 0.0, 2.917], [-4.783, 2.761, 2.917], [0.0, 0.0, 2.917], [-1.594, 2.761, 2.917], [-9.576, -0.001, 4.877], [-11.162, 2.76, 4.884], [-6.378, 0.002, 4.878], [-7.978, 2.761, 4.872], [-3.18, -0.001, 4.876], [-4.778, 2.761, 4.872], [-0.001, -0.008, 4.881], [-1.594, 2.76, 4.884], [-11.163, 4.6, 5.519], [-0.001, 1.83, 5.502], [-7.981, 4.603, 5.488], [-9.568, 1.838, 5.506], [-4.775, 4.603, 5.488], [-6.378, 1.852, 5.49], [-1.592, 4.6, 5.518], [-3.188, 1.838, 5.505], [-4.774, 4.607, 7.446], [-7.986, 4.607, 7.447], [-0.002, 1.811, 7.466], [-6.379, 1.866, 7.452], [-9.564, 1.834, 7.474], [-3.194, 1.835, 7.473], [-11.16, 4.594, 7.498], [-1.598, 4.594, 7.497], [-6.38, 0.009, 8.004], [-1.586, 2.737, 8.085], [-11.172, 2.737, 8.086], [-4.781, 2.779, 8.084], [-7.978, 2.779, 8.085], [-3.199, -0.0, 8.111], [-9.561, -0.0, 8.113], [-0.003, 5.508, 8.133], [-6.383, 0.019, 9.935], [-1.58, 2.707, 10.037], [-11.184, 2.706, 10.038], [-7.973, 2.803, 10.057], [-4.79, 2.803, 10.056], [-3.217, 0.006, 10.105], [-9.547, 0.006, 10.108], [-0.005, 5.481, 10.142], [-6.382, 1.819, 10.628], [-3.216, 1.862, 10.699], [-9.548, 1.862, 10.702], [-1.63, 4.556, 10.714], [-11.136, 4.555, 10.716], [-7.913, 4.658, 10.75], [-4.852, 4.658, 10.75], [-0.005, 1.806, 10.787], [-6.371, 0.298, 12.743], [-6.378, 3.246, 13.024], [-2.296, 3.394, 13.043], [-10.454, 3.394, 13.045], [-8.617, 1.147, 13.723], [-4.13, 1.148, 13.722], [-12.748, 1.476, 13.785], [-6.376, 2.05, 15.267], [-10.619, 2.143, 15.303], [-2.126, 2.142, 15.297], [-6.376, 4.96, 15.356], [-2.092, 5.004, 15.388], [-10.65, 5.004, 15.39], [-4.237, 0.612, 16.433], [-8.503, 0.616, 16.442], [-12.751, 0.649, 16.384], [-4.264, 3.267, 16.477], [-8.488, 3.269, 16.492], [-12.749, 3.3, 16.551], [-6.365, 1.404, 17.798], [-10.626, 1.4, 17.817], [-2.127, 1.431, 17.812], [-4.24, 4.971, 18.977], [-8.488, 4.98, 18.995], [-12.768, 5.001, 19.019], [-4.253, 2.209, 19.097], [-8.482, 2.205, 19.084], [-12.762, 2.218, 19.092], [-6.357, 0.589, 20.269], [-10.624, 0.603, 20.308], [-2.133, 0.596, 20.279], [-6.363, 3.356, 20.364], [-10.624, 3.335, 20.277], [-2.139, 3.358, 20.377], [-8.467, 1.387, 21.575], [-12.777, 1.388, 21.59], [-4.249, 1.361, 21.58], [-6.369, 5.072, 22.856], [-10.611, 4.986, 22.731], [-2.132, 5.074, 22.864], [-6.341, 2.22, 22.884], [-10.62, 2.212, 22.777], [-2.156, 2.223, 22.892]]}, "structure_relaxed_in_r2scan": {"lattice_angstrom": [[0.0, 5.523, 0.0], [-12.754, 0.0, 0.0], [5.309, -0.638, 39.293]], "species": ["In", "In", "In", "Ni", "Ni", "Ni", "In", "In", "In", "In", "In", "In", "Ni", "Ni", "In", "N", "N", "N", "N", "N", "N", "N", "N", "Ga", "Ga", "Ga", "Ga", "Ga", "Ga", "Ga", "Ga", "N", "N", "N", "N", "N", "N", "N", "N", "Ga", "Ga", "Ga", "Ga", "Ga", "Ga", "Ga", "Ga", "N", "N", "N", "N", "N", "N", "N", "N", "Ga", "Ga", "Ga", "Ga", "Ga", "Ga", "Ga", "Ga", "N", "N", "N", "N", "N", "N", "N", "N", "Ga", "Ga", "Ga", "Ga", "Ga", "Ga", "Ga", "Ga", "N", "N", "N", "N", "N", "N", "N", "N", "Ga", "Ga", "Ga", "Ga", "Ga", "Ga", "Ga", "Ga", "N", "N", "N", "N", "N", "N", "N", "N", "Ga", "Ga", "Ga", "Ga", "Ga", "Ga", "Ga", "Ga", "N", "N", "N", "N", "N", "N", "N", "N", "Ga", "Ga", "Ga", "Ga", "Ga", "Ga", "Ga", "Ga", "N", "N", "N", "N", "N", "N", "N", "N", "Ga", "Ga", "Ga", "Ga", "Ga", "Ga", "Ga", "Ga", "N", "N", "N", "N", "N", "N", "N", "N", "Ga", "Ga", "Ga", "Ga", "Ga", "Ga", "Ga", "Ga", "Ni", "In", "In", "In", "In", "In", "In", "Ni", "Ni", "Ni", "In", "In", "In", "Ni", "Ni", "Ni", "In", "In", "In", "In", "In", "In", "In", "In", "In", "Ni", "Ni", "Ni", "Ni", "Ni", "Ni", "In", "In", "In", "In", "In", "In", "In", "In", "In", "Ni", "Ni", "Ni"], "cartesian_positions_angstrom": [[-9.56, 4.044, -15.284], [-5.367, 3.866, -15.149], [-1.01, 3.878, -15.156], [-1.013, 1.213, -15.08], [-5.333, 1.192, -15.086], [-9.585, 1.479, -14.947], [-3.181, 1.802, -13.862], [-7.787, 2.743, -12.972], [-11.345, 2.739, -12.984], [-9.555, 0.079, -12.798], [-0.185, 0.11, -12.795], [-6.198, 0.117, -12.794], [-1.195, 2.874, -12.697], [-5.181, 2.861, -12.695], [-3.196, 4.558, -12.575], [-1.57, 2.782, -10.744], [-7.985, 2.769, -10.699], [-4.807, 2.78, -10.743], [-11.147, 2.767, -10.706], [-9.566, 0.011, -10.66], [-6.365, 0.015, -10.624], [-0.012, 0.016, -10.628], [-3.19, 5.472, -10.6], [-3.189, 1.842, -10.162], [-9.566, 1.871, -10.059], [-7.965, 4.598, -10.062], [-11.166, 4.596, -10.066], [-6.38, 1.868, -10.058], [-12.751, 1.869, -10.061], [-1.573, 4.584, -9.992], [-4.805, 4.584, -9.99], [-3.188, 1.845, -8.147], [-7.974, 4.604, -8.097], [-9.566, 1.845, -8.095], [-11.157, 4.604, -8.1], [-6.378, 1.848, -8.091], [-12.752, 1.848, -8.093], [-4.79, 4.596, -8.052], [-1.586, 4.596, -8.053], [-9.566, 0.003, -7.469], [-3.188, 0.013, -7.474], [-7.972, 2.765, -7.462], [-11.16, 2.765, -7.463], [-6.386, 0.006, -7.458], [-12.744, 0.006, -7.46], [-4.773, 2.748, -7.461], [-1.603, 2.748, -7.462], [-9.566, 0.001, -5.507], [-11.159, 2.763, -5.504], [-6.38, 0.002, -5.5], [-7.971, 2.763, -5.503], [-3.188, 0.004, -5.509], [-4.779, 2.756, -5.502], [0.004, 0.002, -5.502], [-1.597, 2.756, -5.503], [-11.158, 4.604, -4.873], [0.0, 1.842, -4.873], [-7.973, 4.604, -4.873], [-9.565, 1.842, -4.875], [-4.782, 4.602, -4.879], [-6.377, 1.842, -4.873], [-1.595, 4.602, -4.88], [-3.188, 1.839, -4.869], [-11.16, 4.602, -2.917], [0.0, 1.841, -2.917], [-7.971, 4.602, -2.917], [-9.565, 1.841, -2.917], [-4.783, 4.602, -2.917], [-6.377, 1.841, -2.917], [-1.594, 4.602, -2.917], [-3.188, 1.841, -2.917], [-9.565, 0.0, -2.277], [-11.16, 2.761, -2.277], [-6.377, 0.0, -2.277], [-7.971, 2.761, -2.277], [-3.188, 0.0, -2.277], [-4.783, 2.761, -2.277], [0.0, 0.0, -2.277], [-1.594, 2.761, -2.277], [-9.565, 0.0, -0.32], [-11.16, 2.761, -0.32], [-6.377, 0.0, -0.32], [-7.971, 2.761, -0.32], [-3.188, 0.0, -0.32], [-4.783, 2.761, -0.32], [0.0, 0.0, -0.32], [-1.594, 2.761, -0.32], [-11.16, 4.602, 0.32], [0.0, 1.841, 0.32], [-7.971, 4.602, 0.32], [-9.565, 1.841, 0.32], [-4.783, 4.602, 0.32], [-6.377, 1.841, 0.32], [-1.594, 4.602, 0.32], [-3.188, 1.841, 0.32], [-11.16, 4.602, 2.277], [0.0, 1.841, 2.277], [-7.971, 4.602, 2.277], [-9.565, 1.841, 2.277], [-4.783, 4.602, 2.277], [-6.377, 1.841, 2.277], [-1.594, 4.602, 2.277], [-3.188, 1.841, 2.277], [-9.565, 0.0, 2.917], [-11.16, 2.761, 2.917], [-6.377, 0.0, 2.917], [-7.971, 2.761, 2.917], [-3.188, 0.0, 2.917], [-4.783, 2.761, 2.917], [0.0, 0.0, 2.917], [-1.594, 2.761, 2.917], [-9.575, 0.004, 4.87], [-11.161, 2.765, 4.88], [-6.377, 0.006, 4.872], [-7.977, 2.765, 4.865], [-3.179, 0.004, 4.87], [-4.777, 2.765, 4.865], [-0.001, -0.005, 4.875], [-1.594, 2.765, 4.88], [-11.162, 4.606, 5.524], [-0.001, 1.833, 5.506], [-7.982, 4.607, 5.491], [-9.566, 1.842, 5.51], [-4.772, 4.607, 5.491], [-6.377, 1.858, 5.492], [-1.592, 4.606, 5.524], [-3.188, 1.842, 5.511], [-4.769, 4.616, 7.437], [-7.986, 4.617, 7.437], [-0.001, 1.817, 7.458], [-6.378, 1.878, 7.439], [-9.561, 1.845, 7.467], [-3.194, 1.844, 7.468], [-11.16, 4.606, 7.492], [-1.596, 4.606, 7.492], [-6.378, 0.02, 8.007], [-1.585, 2.747, 8.088], [-11.171, 2.748, 8.087], [-4.782, 2.788, 8.092], [-7.973, 2.789, 8.092], [-3.198, 0.009, 8.124], [-9.557, 0.01, 8.123], [-0.001, 5.515, 8.148], [-6.377, 0.044, 9.915], [-1.571, 2.731, 10.027], [-11.185, 2.732, 10.025], [-7.967, 2.827, 10.051], [-4.787, 2.825, 10.05], [-3.213, 0.03, 10.104], [-9.541, 0.032, 10.104], [-0.0, 5.495, 10.147], [-6.378, 1.837, 10.662], [-3.21, 1.892, 10.701], [-9.546, 1.894, 10.699], [-1.63, 4.577, 10.752], [-11.124, 4.578, 10.751], [-7.899, 4.687, 10.758], [-4.855, 4.686, 10.759], [0.0, 1.828, 10.776], [-6.379, 0.268, 12.724], [-6.368, 3.2, 13.024], [-2.333, 3.354, 13.012], [-10.42, 3.357, 13.008], [-8.59, 1.121, 13.797], [-4.159, 1.105, 13.786], [-12.748, 1.558, 13.811], [-6.374, 2.062, 15.329], [-10.625, 2.16, 15.332], [-2.126, 2.15, 15.327], [-6.386, 4.925, 15.377], [-2.102, 4.975, 15.401], [-10.649, 4.975, 15.398], [-4.25, 0.577, 16.468], [-8.505, 0.584, 16.478], [-12.754, 0.626, 16.398], [-4.258, 3.245, 16.539], [-8.498, 3.252, 16.562], [-12.753, 3.301, 16.621], [-6.374, 1.37, 17.836], [-10.634, 1.376, 17.835], [-2.125, 1.401, 17.836], [-4.238, 4.946, 19.024], [-8.51, 4.951, 19.056], [-12.764, 4.983, 19.071], [-4.256, 2.16, 19.153], [-8.504, 2.155, 19.135], [-12.75, 2.185, 19.135], [-6.364, 0.56, 20.314], [-10.631, 0.567, 20.34], [-2.139, 0.582, 20.32], [-6.375, 3.329, 20.402], [-10.629, 3.303, 20.379], [-2.129, 3.342, 20.414], [-8.488, 1.354, 21.656], [-12.77, 1.365, 21.661], [-4.254, 1.326, 21.663], [-6.399, 5.073, 22.953], [-10.63, 4.932, 22.862], [-2.111, 5.085, 22.973], [-6.343, 2.24, 22.867], [-10.628, 2.156, 22.895], [-2.166, 2.253, 22.86]]}}, {"contact_face": "(0001)", "contact_strains_percent": [-3.8, -3.8], "area_angstrom2": 61.6, "formula": "Ga63In35N63Ni22", "electron_barrier_eV": 0.66, "hole_barrier_eV": 2.49, "interface_energy_J_per_m2": 1.71, "rough_electron_barrier_at_the_opposite_face_eV": 1.91, "k_mesh": [4, 4, 1], "largest_force_eV_per_angstrom": 0.08, "relaxation_settled": true, "thickest_mixed_layer_angstrom": 0.0, "contact_atoms": 57, "contact_atoms_over_3.6_angstrom_from_the_semiconductors": 45, "structure_from_the_learned_potential": {"lattice_angstrom": [[-1.594, 8.284, 0.0], [-6.377, -5.523, 0.0], [-1.02, -0.275, 40.569]], "species": ["In", "In", "In", "In", "Ni", "Ni", "Ni", "In", "In", "In", "In", "Ni", "Ni", "Ni", "N", "N", "N", "N", "N", "N", "N", "Ga", "Ga", "Ga", "Ga", "Ga", "Ga", "Ga", "N", "N", "N", "N", "N", "N", "N", "Ga", "Ga", "Ga", "Ga", "Ga", "Ga", "Ga", "N", "N", "N", "N", "N", "N", "N", "Ga", "Ga", "Ga", "Ga", "Ga", "Ga", "Ga", "N", "N", "N", "N", "N", "N", "N", "Ga", "Ga", "Ga", "Ga", "Ga", "Ga", "Ga", "N", "N", "N", "N", "N", "N", "N", "Ga", "Ga", "Ga", "Ga", "Ga", "Ga", "Ga", "N", "N", "N", "N", "N", "N", "N", "Ga", "Ga", "Ga", "Ga", "Ga", "Ga", "Ga", "N", "N", "N", "N", "N", "N", "N", "Ga", "Ga", "Ga", "Ga", "Ga", "Ga", "Ga", "Ga", "N", "N", "N", "N", "N", "Ga", "N", "Ga", "Ga", "Ga", "N", "Ga", "Ga", "N", "Ga", "N", "N", "N", "Ga", "N", "Ga", "N", "Ga", "Ga", "Ga", "Ga", "N", "In", "In", "In", "In", "In", "In", "In", "Ni", "Ni", "Ni", "Ni", "In", "In", "In", "In", "Ni", "Ni", "Ni", "Ni", "In", "In", "In", "In", "In", "In", "In", "In", "Ni", "Ni", "Ni", "Ni", "In", "In", "In", "In", "Ni", "Ni", "Ni", "Ni", "In", "In", "In", "In"], "cartesian_positions_angstrom": [[-3.891, 5.806, -15.06], [-6.868, 3.099, -15.014], [-2.91, 1.649, -15.004], [-6.014, -1.288, -14.811], [-5.301, 1.157, -14.141], [-2.269, 4.056, -14.054], [-1.251, -0.298, -13.988], [-3.581, -0.408, -12.821], [-4.577, 3.212, -12.782], [-1.0, 2.283, -12.753], [-7.277, 0.398, -12.706], [-4.664, -2.911, -12.638], [-3.492, 5.652, -12.578], [-7.401, 2.984, -12.514], [-4.777, -2.758, -10.742], [-3.194, 5.529, -10.709], [-3.225, -0.006, -10.684], [-7.921, 2.783, -10.696], [-6.442, 0.008, -10.671], [-1.556, 2.716, -10.655], [-4.742, 2.783, -10.629], [-1.583, -0.897, -10.119], [-4.835, -0.915, -10.079], [-3.169, 1.825, -10.063], [-1.617, 4.563, -10.048], [-6.339, 1.841, -10.038], [-4.78, 4.628, -10.031], [-6.335, -3.685, -9.997], [-1.585, -0.913, -8.132], [-4.794, -0.926, -8.114], [-3.182, 1.836, -8.098], [-1.606, 4.593, -8.092], [-6.368, 1.842, -8.084], [-4.784, 4.616, -8.081], [-6.361, -3.68, -8.062], [-3.187, -0.006, -7.484], [-3.185, 5.538, -7.467], [-6.382, -0.003, -7.467], [-4.772, 2.764, -7.463], [-1.591, 8.277, -7.459], [-1.596, 2.756, -7.454], [-4.776, -2.751, -7.441], [-4.78, -2.758, -5.494], [-6.377, -0.001, -5.51], [-3.188, -0.003, -5.52], [-4.779, 2.762, -5.506], [-0.001, -0.002, -5.505], [-1.594, 2.76, -5.502], [-3.186, 5.527, -5.51], [-6.376, -3.683, -4.869], [-1.593, 4.603, -4.871], [-4.781, -0.916, -4.87], [-6.374, 1.841, -4.872], [-1.595, -0.919, -4.87], [-3.188, 1.837, -4.873], [-4.777, 4.603, -4.87], [-6.377, -3.682, -2.917], [-1.594, 4.602, -2.917], [-4.783, -0.92, -2.917], [-6.377, 1.841, -2.917], [-1.594, -0.92, -2.917], [-3.188, 1.841, -2.917], [-4.783, 4.602, -2.917], [-4.783, -2.761, -2.277], [-6.377, 0.0, -2.277], [-3.188, 0.0, -2.277], [-4.783, 2.761, -2.277], [0.0, 0.0, -2.277], [-1.594, 2.761, -2.277], [-3.188, 5.522, -2.277], [-4.783, -2.761, -0.32], [-6.377, 0.0, -0.32], [-3.188, 0.0, -0.32], [-4.783, 2.761, -0.32], [0.0, 0.0, -0.32], [-1.594, 2.761, -0.32], [-3.188, 5.522, -0.32], [-6.377, -3.682, 0.32], [-1.594, 4.602, 0.32], [-4.783, -0.92, 0.32], [-6.377, 1.841, 0.32], [-1.594, -0.92, 0.32], [-3.188, 1.841, 0.32], [-4.783, 4.602, 0.32], [-6.377, -3.682, 2.277], [-1.594, 4.602, 2.277], [-4.783, -0.92, 2.277], [-6.377, 1.841, 2.277], [-1.594, -0.92, 2.277], [-3.188, 1.841, 2.277], [-4.783, 4.602, 2.277], [-4.783, -2.761, 2.917], [-6.377, 0.0, 2.917], [-3.188, 0.0, 2.917], [-4.783, 2.761, 2.917], [0.0, 0.0, 2.917], [-1.594, 2.761, 2.917], [-3.188, 5.522, 2.917], [-4.782, -2.76, 4.886], [-6.376, -0.003, 4.887], [-3.192, 0.0, 4.887], [-4.785, 2.76, 4.878], [-0.001, -0.002, 4.878], [-1.596, 2.759, 4.879], [-3.19, 5.522, 4.879], [-6.378, -3.684, 5.496], [-1.598, 4.6, 5.495], [-4.784, -0.92, 5.509], [-6.378, 1.841, 5.498], [-1.594, -0.921, 5.498], [-3.191, 1.845, 5.498], [-4.78, 4.598, 5.497], [-6.414, 0.008, 8.067], [-6.375, -3.687, 7.463], [-1.597, -0.918, 7.466], [-3.19, 1.854, 7.468], [-4.776, 4.588, 7.467], [-6.381, 1.839, 7.466], [-4.791, 2.752, 8.102], [-1.61, 4.597, 7.466], [-3.198, 5.529, 8.088], [-0.0, -0.002, 8.1], [-4.774, -2.792, 8.06], [-4.787, -0.919, 7.512], [-1.586, 2.758, 8.087], [-3.17, 0.026, 8.066], [-0.004, -0.004, 10.043], [-6.405, 1.843, 10.79], [-4.808, 2.751, 10.066], [-3.195, 5.54, 10.047], [-1.576, 2.74, 10.046], [-1.643, 4.567, 10.713], [-3.201, 0.04, 10.079], [-4.791, -0.921, 10.358], [-4.748, -2.777, 10.067], [-4.747, 4.581, 10.732], [-3.192, 1.89, 10.741], [-1.589, -0.908, 10.744], [-6.369, -3.702, 10.748], [-6.418, -0.026, 10.079], [-6.611, 1.386, 13.41], [-3.124, 3.686, 13.089], [-5.842, -3.817, 13.334], [-1.697, -0.566, 13.341], [-4.855, 5.502, 14.605], [-7.04, -1.311, 14.605], [-3.897, 1.244, 14.54], [-7.959, 2.748, 15.143], [-3.166, 3.666, 15.781], [-2.462, -0.534, 15.817], [-5.523, -3.152, 15.826], [-4.834, -0.847, 16.624], [-1.529, 1.766, 16.424], [-5.658, 3.044, 16.353], [-2.238, 6.044, 16.394], [-3.907, 1.4, 17.364], [-0.828, 4.09, 17.352], [-4.75, 5.473, 17.282], [-1.587, 8.283, 17.538], [-2.376, -0.516, 18.485], [-5.528, -3.244, 18.477], [-3.201, 3.689, 18.426], [-6.358, 0.913, 18.456], [-3.967, 1.378, 20.073], [-0.798, 4.131, 20.058], [-4.748, 5.486, 20.089], [-1.566, 8.251, 20.132], [-2.376, -0.49, 21.207], [-5.552, -3.234, 21.156], [-3.169, 3.669, 21.213], [-6.355, 0.898, 21.232], [-4.757, -0.942, 21.961], [-1.574, 1.814, 21.956], [-5.556, 3.204, 22.019], [-2.379, 5.968, 22.019], [-3.952, 1.361, 22.774], [-0.775, 4.109, 22.744], [-4.778, 5.509, 22.826], [-1.568, 8.273, 22.834], [-2.364, -0.46, 23.913], [-5.609, -3.217, 23.834], [-3.113, 3.676, 23.917], [-6.358, 0.834, 23.894]]}, "structure_relaxed_in_r2scan": {"lattice_angstrom": [[-1.594, 8.284, 0.0], [-6.377, -5.523, 0.0], [-1.038, -0.298, 40.596]], "species": ["In", "In", "In", "In", "Ni", "Ni", "Ni", "In", "In", "In", "In", "Ni", "Ni", "Ni", "N", "N", "N", "N", "N", "N", "N", "Ga", "Ga", "Ga", "Ga", "Ga", "Ga", "Ga", "N", "N", "N", "N", "N", "N", "N", "Ga", "Ga", "Ga", "Ga", "Ga", "Ga", "Ga", "N", "N", "N", "N", "N", "N", "N", "Ga", "Ga", "Ga", "Ga", "Ga", "Ga", "Ga", "N", "N", "N", "N", "N", "N", "N", "Ga", "Ga", "Ga", "Ga", "Ga", "Ga", "Ga", "N", "N", "N", "N", "N", "N", "N", "Ga", "Ga", "Ga", "Ga", "Ga", "Ga", "Ga", "N", "N", "N", "N", "N", "N", "N", "Ga", "Ga", "Ga", "Ga", "Ga", "Ga", "Ga", "N", "N", "N", "N", "N", "N", "N", "Ga", "Ga", "Ga", "Ga", "Ga", "Ga", "Ga", "Ga", "N", "N", "N", "N", "N", "Ga", "N", "Ga", "Ga", "Ga", "N", "Ga", "Ga", "N", "Ga", "N", "N", "N", "Ga", "N", "Ga", "N", "Ga", "Ga", "Ga", "Ga", "N", "In", "In", "In", "In", "In", "In", "In", "Ni", "Ni", "Ni", "Ni", "In", "In", "In", "In", "Ni", "Ni", "Ni", "Ni", "In", "In", "In", "In", "In", "In", "In", "In", "Ni", "Ni", "Ni", "Ni", "In", "In", "In", "In", "Ni", "Ni", "Ni", "Ni", "In", "In", "In", "In"], "cartesian_positions_angstrom": [[-3.867, 5.867, -15.025], [-6.841, 3.11, -14.983], [-2.91, 1.687, -14.984], [-6.033, -1.232, -14.804], [-5.279, 1.168, -14.11], [-2.268, 4.089, -14.022], [-1.229, -0.219, -13.942], [-3.583, -0.415, -12.817], [-4.562, 3.243, -12.774], [-0.962, 2.31, -12.767], [-7.292, 0.454, -12.688], [-4.661, -2.908, -12.662], [-3.497, 5.65, -12.556], [-7.368, 3.036, -12.469], [-4.78, -2.765, -10.742], [-3.192, 5.527, -10.675], [-3.224, -0.008, -10.678], [-7.93, 2.767, -10.666], [-6.443, 0.005, -10.665], [-1.559, 2.717, -10.666], [-4.749, 2.786, -10.622], [-1.589, -0.903, -10.109], [-4.836, -0.922, -10.09], [-3.172, 1.826, -10.075], [-1.62, 4.561, -10.05], [-6.34, 1.833, -10.036], [-4.784, 4.632, -10.033], [-6.342, -3.69, -10.008], [-1.59, -0.915, -8.119], [-4.797, -0.931, -8.114], [-3.183, 1.834, -8.097], [-1.608, 4.587, -8.084], [-6.368, 1.839, -8.076], [-4.789, 4.612, -8.075], [-6.364, -3.683, -8.063], [-3.192, -0.008, -7.489], [-3.188, 5.533, -7.47], [-6.385, -0.008, -7.473], [-4.773, 2.761, -7.467], [-1.593, 8.274, -7.463], [-1.598, 2.752, -7.457], [-4.78, -2.754, -7.445], [-4.782, -2.76, -5.492], [-6.378, -0.004, -5.508], [-3.191, -0.004, -5.517], [-4.78, 2.761, -5.503], [-0.001, -0.003, -5.502], [-1.595, 2.757, -5.498], [-3.188, 5.525, -5.506], [-6.377, -3.685, -4.875], [-1.595, 4.601, -4.878], [-4.783, -0.918, -4.876], [-6.376, 1.838, -4.88], [-1.597, -0.92, -4.878], [-3.189, 1.835, -4.879], [-4.779, 4.601, -4.876], [-6.377, -3.682, -2.917], [-1.594, 4.602, -2.917], [-4.783, -0.92, -2.917], [-6.377, 1.841, -2.917], [-1.594, -0.92, -2.917], [-3.188, 1.841, -2.917], [-4.783, 4.602, -2.917], [-4.783, -2.761, -2.277], [-6.377, 0.0, -2.277], [-3.188, 0.0, -2.277], [-4.783, 2.761, -2.277], [0.0, 0.0, -2.277], [-1.594, 2.761, -2.277], [-3.188, 5.522, -2.277], [-4.783, -2.761, -0.32], [-6.377, 0.0, -0.32], [-3.188, 0.0, -0.32], [-4.783, 2.761, -0.32], [0.0, 0.0, -0.32], [-1.594, 2.761, -0.32], [-3.188, 5.522, -0.32], [-6.377, -3.682, 0.32], [-1.594, 4.602, 0.32], [-4.783, -0.92, 0.32], [-6.377, 1.841, 0.32], [-1.594, -0.92, 0.32], [-3.188, 1.841, 0.32], [-4.783, 4.602, 0.32], [-6.377, -3.682, 2.277], [-1.594, 4.602, 2.277], [-4.783, -0.92, 2.277], [-6.377, 1.841, 2.277], [-1.594, -0.92, 2.277], [-3.188, 1.841, 2.277], [-4.783, 4.602, 2.277], [-4.783, -2.761, 2.917], [-6.377, 0.0, 2.917], [-3.188, 0.0, 2.917], [-4.783, 2.761, 2.917], [0.0, 0.0, 2.917], [-1.594, 2.761, 2.917], [-3.188, 5.522, 2.917], [-4.779, -2.764, 4.878], [-6.374, -0.008, 4.878], [-3.19, -0.004, 4.878], [-4.782, 2.755, 4.872], [0.002, -0.006, 4.871], [-1.592, 2.754, 4.872], [-3.187, 5.518, 4.872], [-6.373, -3.689, 5.502], [-1.596, 4.594, 5.502], [-4.781, -0.926, 5.513], [-6.376, 1.835, 5.503], [-1.591, -0.924, 5.503], [-3.187, 1.839, 5.503], [-4.778, 4.594, 5.502], [-6.407, -0.005, 8.08], [-6.366, -3.695, 7.456], [-1.591, -0.924, 7.456], [-3.182, 1.844, 7.46], [-4.772, 4.58, 7.457], [-6.377, 1.826, 7.456], [-4.788, 2.742, 8.11], [-1.604, 4.588, 7.457], [-3.192, 5.522, 8.099], [0.007, -0.012, 8.115], [-4.766, -2.803, 8.08], [-4.779, -0.93, 7.493], [-1.577, 2.747, 8.1], [-3.164, 0.016, 8.078], [0.01, -0.016, 10.042], [-6.399, 1.813, 10.817], [-4.809, 2.731, 10.058], [-3.187, 5.541, 10.043], [-1.558, 2.724, 10.05], [-1.643, 4.554, 10.731], [-3.192, 0.034, 10.071], [-4.782, -0.933, 10.373], [-4.732, -2.792, 10.069], [-4.729, 4.564, 10.766], [-3.188, 1.884, 10.737], [-1.578, -0.911, 10.771], [-6.348, -3.719, 10.779], [-6.415, -0.048, 10.066], [-6.591, 1.396, 13.425], [-3.198, 3.713, 13.034], [-5.867, -3.786, 13.36], [-1.69, -0.563, 13.351], [-4.859, 5.523, 14.643], [-7.1, -1.313, 14.608], [-3.893, 1.273, 14.544], [-7.952, 2.742, 15.144], [-3.182, 3.698, 15.758], [-2.449, -0.491, 15.817], [-5.533, -3.129, 15.837], [-4.828, -0.84, 16.626], [-1.538, 1.799, 16.426], [-5.663, 3.056, 16.347], [-2.258, 6.054, 16.408], [-3.922, 1.401, 17.37], [-0.827, 4.105, 17.373], [-4.768, 5.479, 17.326], [-1.61, 8.294, 17.532], [-2.375, -0.479, 18.496], [-5.546, -3.228, 18.485], [-3.196, 3.702, 18.416], [-6.365, 0.944, 18.444], [-3.982, 1.398, 20.084], [-0.801, 4.159, 20.078], [-4.749, 5.501, 20.099], [-1.571, 8.267, 20.146], [-2.379, -0.461, 21.27], [-5.549, -3.212, 21.213], [-3.173, 3.701, 21.268], [-6.354, 0.936, 21.286], [-4.768, -0.926, 21.992], [-1.574, 1.835, 21.993], [-5.559, 3.228, 22.07], [-2.379, 5.992, 22.068], [-3.956, 1.365, 22.785], [-0.792, 4.12, 22.772], [-4.781, 5.53, 22.875], [-1.571, 8.293, 22.868], [-2.36, -0.422, 23.969], [-5.608, -3.178, 23.912], [-3.118, 3.698, 23.967], [-6.349, 0.862, 23.943]]}}], "notes_on_the_results": {"notes": ["the search could add or remove atoms at the chemical potentials given, as if from a reservoir, and the interface energy includes what that gained; had the two crystals been their only source, with pure elements left over, the same cells would give 1.76 J/m², or less if those elements reacted in turn"]}, "run_times": ["structure search with the learned potential PET-MAD, 2 runs (183 to 202 atoms): 1,007 to 1,048 s each on 16 vCPUs (AMD EPYC).", "r²SCAN relaxation in our DFT code, 2 runs (183 to 202 atoms): 340 to 378 s each on 16 vCPUs (AMD EPYC).", "r²SCAN single point in our DFT code (202 atoms): 1,828 s on 16 vCPUs (AMD EPYC).", "r²SCAN single point in our DFT code (183 atoms): 413 s on 16 vCPUs (AMD EPYC)."]}